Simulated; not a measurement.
{"formula": "Y2Ni4Ga3Sn", "space_group": "P-4m2", "property": "plasma frequency and Fermi velocity", "method": {"name": "r²SCAN", "program": "The DFT code and BoltzTraP2 26.3.1", "known_error": "In our tests on 28 metals, its plasma frequencies missed the measured ones by 13% in the median and were mostly too high, most of all in the magnets Fe and FeSn, at 1.7 and 2.6 times the measured."}, "notes": ["BoltzTraP2 interpolated the bands from 765 irreducible k-points. The sums over the Fermi surface are at 300 K, without spin–orbit coupling. The plasma frequency is Drude's, unscreened. All electrons are taken to have one mean free path λ, which isn't calculated. Correlations that make electrons heavier are left out.", "These are the figures of the magnetic order that is given, and can change much with that order."], "caution": "The crystal's structure or ground state is in some doubt; see the notes after the results.", "structure": {"cell": {"a": 4.107, "c": 9.92}, "sites": [["Y", "2g", 0, 0.5, 0.2387], ["Ni", "1a", 0, 0, 0], ["Ni", "1b", 0.5, 0.5, 0], ["Ni", "2g", 0, 0.5, 0.6446], ["Ga", "1c", 0.5, 0.5, 0.5], ["Ga", "2g", 0, 0.5, 0.8796], ["Sn", "1d", 0, 0, 0.5]], "relaxed_in": "r²SCAN", "starting_structure": "a calculated one from the Alexandria database"}, "values": {"plasma_frequency_eV": 4.54, "rms_fermi_velocity_1e5_m_per_s": 4.81, "resistivity_times_mean_free_path_1e-16_ohm_m2": 12.1, "lowest_plasma_frequency_eV": 3.7, "highest_plasma_frequency_eV": 4.91, "resistivity_times_mean_free_path_along_best_axis_1e-16_ohm_m2": 10.1, "resistivity_times_mean_free_path_along_worst_axis_1e-16_ohm_m2": 20.2, "spin_polarisation_of_current_percent": 13}, "ground_state": {"method": "r²SCAN", "program": "dft", "energy_above_hull_meV_per_atom": 39, "magnetic_order": "ferromagnetic", "kind_of_order_is_decided_in_this_method": false}, "notes_on_the_results": {"notes": ["The plasma frequency is 4.91 eV in the ab plane and 3.70 along c, with a root mean square of 4.54.", "The resistivity times λ is 10.1 × 10⁻¹⁶ Ω m² in the ab plane and 20.2 along c, with a harmonic mean of 12.1.", "The mean plasma frequency is 3.41 eV for the majority spin and 3.00 eV for the minority spin, which add in squares. In these sums the two spins have 0.27 and 0.30 states per eV and atom, with root-mean-square velocities of 5.20 and 4.41 × 10⁵ m/s. With one relaxation time, the current's spin polarisation is 13%, in favour of the majority spin.", "The remaining notes are on the crystal's structure and ground state.", "The magnetic order is undecided, since the lowest states are too close to rank with confidence. DFT often gives a metal weak moments that the real one lacks, so this one's may not be real."]}, "run_times": {"this_property": ["r²SCAN single point with band energies, 8 runs (10 atoms, 576 k-points, spin-polarised): from 27 s (bands at 56 k-points) to 71 s (bands at 320 k-points) on 16 vCPUs, summing to 6.8 min.", "BoltzTraP2, band interpolation and Boltzmann transport, 4 runs (10 atoms, 17 bands): from 11 s (56 irreducible k-points) to 12 s (765 irreducible k-points) on 4 vCPUs (AMD EPYC), summing to 46 s.", "Together these used 1.9 vCPU-hours."]}}